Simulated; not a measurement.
{"formula": "YSeF", "space_group": "P2_1/m", "property": "point defect", "of": {"defect": "interstitial H"}, "method": {"name": "DD-RSH-CAM supercell at one k-point, with the atoms held where r²SCAN left them after a search in PBEsol, and corrected for its size", "program": "VASP 6.6.1, with our DFT code for the band gap and the permittivities, and pydefect 0.10.1 for the correction", "known_error": "Hydrogen's levels were 0.13 eV from measured ones on average in eight semiconductors, though in wide gaps it came out deep where a shallow state is also seen."}, "notes": ["Charges from +1 to −3 were calculated, in a supercell of 72 atoms whose images lie 10.0 Å apart. There, at one mean-value k-point, away from Γ, VASP relaxed 18 defect structures with PBEsol, and then, with r²SCAN, the best at each charge that the defect held. A relaxation stops, often at its first step in the second functional, once it is predicted to gain under 4 meV more in the first or 8 meV in the second, and that gain is counted. One that runs out of steps may have up to 50 meV left. The size correction (after Kumagai and Oba) uses a static permittivity of 12.8 to 13.7 by axis.", "Only its likeliest places were calculated, so a lower one may have been missed. Only the nearest neighbours are listed, so longer bonds may be left out.", "In our tests on seven alkali halides, DD-RSH-CAM's gap was within 0.45 eV of the measured one in five, and 0.8 and 1.3 eV too wide in the two fluorides. So this gap may be too wide, and levels may lie nearer one edge or both than is given.", "The remaining notes are on the crystal's structure and ground state.", "The gap in r²SCAN is typically 20 to 30% too narrow, by our tests."], "structure": {"cell": {"a": 9.982, "b": 4.086, "c": 13.033, "beta": 104.73}, "sites": [["Y", "2e", 0.0389, 0.25, 0.3799], ["Y", "2e", 0.377, 0.25, 0.8864], ["Y", "2e", 0.5443, 0.25, 0.3726], ["Y", "2e", 0.8831, 0.25, 0.8609], ["Se", "2e", 0.1602, 0.25, 0.9885], ["Se", "2e", 0.3289, 0.25, 0.4819], ["Se", "2e", 0.5868, 0.25, 0.7708], ["Se", "2e", 0.7579, 0.25, 0.2642], ["F", "2e", 0.0859, 0.25, 0.2062], ["F", "2e", 0.5503, 0.25, 0.0444], ["F", "2e", 0.9128, 0.25, 0.6935], ["F", "2e", 1.0189, 0.25, 0.5501]], "relaxed_in": "r²SCAN", "starting_structure": "a calculated one from the Materials Project"}, "values": {"host_band_gap_eV": 3.71, "stable_charges": [1, -1], "transition_levels": [{"charges": "+1/-1", "above_valence_band_eV": 2.23, "below_conduction_band_eV": 1.48}]}, "ground_state": {"method": "r²SCAN", "program": "our DFT code", "energy_above_hull_meV_per_atom": 12, "magnetic_order": "none"}, "notes_on_the_results": {"notes": ["VASP then ran DD-RSH-CAM on five of the defect's structures and on the perfect cell, with the atoms held. Those are the states that were stable in r²SCAN or might become so, and the hybrid hasn't tested any other charge. The valence-band top is the perfect cell's highest level, moved by r²SCAN's step from its k-point to the true top, and the gap of 3.7 eV is DD-RSH-CAM's by our DFT code. DD-RSH-CAM's share of exact exchange falls from 100% at short range to 21% at long range, which is the inverse of the crystal's electronic permittivity, and is half way between at 0.4 Å.", "As the Fermi level rises through the gap, the defect's charge goes from +1 to −1. (+1/−1) lies 2.23 eV above the valence-band top and 1.48 eV below the conduction-band bottom. It takes more than one electron at once (negative U), and there the charge 0 lies 0.88 eV higher.", "Counting from the valence-band top, the study from r²SCAN's energies, in HSE06's gap of 3.1 eV, has (+1/−1) at 1.65 eV. That puts (+1/−1) 1.40 eV below HSE06's conduction-band bottom.", "At a charge of +1, it has 1 Se at 1.53 Å. At a charge of −1, it has 3 Y at 2.22 to 2.25 Å and 1 Se at 2.53 Å."]}, "run_times": {"this_property": ["Our DFT code, r²SCAN DFPT permittivity and Born charges with their ground state (24 atoms, 36 k-points, further k-points of its own for the field's response): 75 s on 16 vCPUs (AMD EPYC).", "Our DFT code, RPA@r²SCAN dielectric matrix at one q-point with its ground state (24 atoms, 2 k-points, 2,145 empty bands, 100 eV screening cutoff): 92 s on 16 vCPUs (AMD EPYC).", "Our DFT code, DD-RSH-CAM single point (24 atoms, 18 k-points): 3.8 min on 16 vCPUs (AMD EPYC).", "Our DFT code, DD-RSH-CAM's screened stand-in single point with band energies (24 atoms, 18 k-points, bands at 2 k-points): 4.6 min on 16 vCPUs (AMD EPYC).", "Our DFT code, r²SCAN single point (24 atoms, 18 k-points): 19 s on 4 vCPUs (AMD EPYC).", "Our DFT code, HSE06 single point with band energies (24 atoms, 18 k-points, bands at 2 k-points): 4.5 min on 16 vCPUs (AMD EPYC).", "Our DFT code, r²SCAN single point with band energies (24 atoms, 36 k-points, bands at 4 k-points): 11 s on 16 vCPUs (AMD EPYC).", "Our DFT code, r²SCAN DFPT Γ-point phonons, permittivity and Born charges with their ground state (24 atoms, 36 k-points, further k-points of its own for the field's response): 3.0 min on 16 vCPUs (AMD EPYC).", "pydefect, finite-size charge corrections, 24 runs: 2 to 3 s each on 4 vCPUs, summing to 54 s.", "Its runs, timed or not, include those on the perfect crystal, and the semilocal search for the defect's structures."]}}